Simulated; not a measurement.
{"formula": "SrTa2V2O11", "space_group": "Cm", "property": "dielectric response", "method": {"name": "r²SCAN perturbation theory, at 0 K", "program": "dft", "known_error": "In our tests against measurements, in r²SCAN, electronic permittivities under 5, in transition metals' compounds, were typically 10% off (4 crystals)."}, "notes": ["The indices and the reflectance, at normal incidence, hold well below the gap and above the vibrations, and the polarisability is by Clausius and Mossotti's relation. A single permittivity is a mean over directions, and the single index and the reflectance follow from the mean electronic permittivity. The principal indices are listed lowest first, and the birefringence is their spread.", "Tensors have x along a and y in the plane of a and b, and a Born tensor is that of the atom at its site's listed position, with a row for each direction of the field. An element's sites are numbered in the structure's order.", "The listed frequencies are harmonic, at Γ and transverse, with each degenerate set given once, and a negative one is imaginary. Stability away from Γ wasn't calculated.", "The values leave out spin–orbit coupling.", "The remaining notes are on the crystal's structure and ground state.", "In our tests on thirteen oxides of pentavalent V, the gap in r²SCAN was from 13% narrower than the measured one to 30% wider, and more often wider."], "structure": {"cell": {"a": 9.527, "b": 5.549, "c": 9.515, "beta": 109.22}, "sites": [["Sr", "2a", 0, 0, 0], ["Ta", "2a", 0.0858, 0, 0.3892], ["Ta", "2a", 0.8266, 0, 0.6119], ["V", "2a", 0.3655, 0, 0.1852], ["V", "2a", 0.5732, 0, 0.8155], ["O", "2a", 0.2313, 0, 0.2701], ["O", "2a", 0.2725, 0, 1.0066], ["O", "2a", 0.5996, 0, -0.0059], ["O", "2a", 0.746, 0, 0.7882], ["O", "2a", 0.9288, 0, 0.4705], ["O", "4b", 0.1932, 0.2504, 0.5154], ["O", "4b", 0.4742, 0.2597, 0.2267], ["O", "4b", 0.4739, 0.2594, 0.7453]], "relaxed_in": "r²SCAN", "starting_structure": "a calculated one from the Open Quantum Materials Database"}, "values": {"static_permittivity": null, "electronic_permittivity": 4.17, "ionic_permittivity": null, "refractive_index": 2.04, "principal_refractive_indices": [1.951, 2.085, 2.088], "birefringence": 0.137, "reflectance_below_the_gap": 0.117, "electronic_polarisability_Å3_per_formula_unit": 29.1, "static_permittivity_tensor": null, "electronic_permittivity_tensor": [[4.35, 0, 0.01], [0, 4.36, 0], [0.01, 0, 3.81]], "born_charges_e": [{"site": "Sr", "mean": 2.64, "tensor": [[2.59, 0, -0.01], [0, 2.49, 0], [0.15, 0, 2.83]]}, {"site": "Ta1", "mean": 8.29, "tensor": [[8.8, 0, 1.01], [0, 8.9, 0], [-0.73, 0, 7.18]]}, {"site": "Ta2", "mean": 8.31, "tensor": [[8.82, 0, -0.86], [0, 8.94, 0], [0.82, 0, 7.18]]}, {"site": "V1", "mean": 4.31, "tensor": [[4.72, 0, -0.11], [0, 4.58, 0], [0.07, 0, 3.62]]}, {"site": "V2", "mean": 4.29, "tensor": [[4.57, 0, 0.17], [0, 4.71, 0], [-0.13, 0, 3.6]]}, {"site": "O1", "mean": -2.52, "tensor": [[-4.75, 0, 1.89], [0, -0.93, 0], [1.66, 0, -1.88]]}, {"site": "O2", "mean": -1.53, "tensor": [[-1.13, 0, -0.42], [0, -0.71, 0], [-0.66, 0, -2.76]]}, {"site": "O3", "mean": -1.5, "tensor": [[-0.79, 0, 0.35], [0, -0.94, 0], [0.53, 0, -2.76]]}, {"site": "O4", "mean": -2.59, "tensor": [[-4.78, 0, 1.53], [0, -0.99, 0], [0.95, 0, -2.02]]}, {"site": "O5", "mean": -3.06, "tensor": [[-5.55, 0, 2.58], [0, -1.25, 0], [2.04, 0, -2.38]]}, {"site": "O6", "mean": -3.1, "tensor": [[-2.37, -1.9, -1.32], [-1.92, -4.59, -2.31], [-1.02, -1.79, -2.35]]}, {"site": "O7", "mean": -2.62, "tensor": [[-1.96, -1.74, -0.81], [-1.63, -3.88, -1.48], [-0.42, -1.12, -2.01]]}, {"site": "O8", "mean": -2.6, "tensor": [[-1.93, 1.63, -0.93], [1.74, -3.92, 1.64], [-0.9, 1.25, -1.94]]}], "infrared_active_frequencies_cm-1": [-40, 51, 82, 93, 96, 123, 126, 128, 153, 158, 161, 162, 183, 189, 205, 207, 221, 232, 237, 237, 280, 292, 292, 350, 350, 353, 386, 387, 411, 417, 421, 432, 439, 444, 634, 640, 718, 719, 741, 742, 821, 946, 966, 974, 1040], "permittivity_that_each_adds": null, "other_optical_frequencies_cm-1": [], "highest_polar_longitudinal_frequency_cm-1": 1045}, "ground_state": {"method": "r²SCAN", "program": "dft", "energy_above_hull_meV_per_atom": 0, "magnetic_order": "none"}, "notes_on_the_results": {"notes": ["The static permittivity is too unsure to count as a result. A vibration at Γ is imaginary, at 40i cm⁻¹, so in r²SCAN the crystal would distort, unless zero-point motion or heat holds it. The ions' response holds only at a minimum. Moving the atoms along the vibration at 40i cm⁻¹ would lower the space group to P1. From the electrons and the real vibrations alone, the static permittivity would be 33.8 along b, and from 11.8 to 31.9 in the plane of a and c, with a mean of 25.8.", "The lowest optical vibration's kinetic energy is 46% Sr and 46% O, and the highest one's 95% O.", "By site, the lowest vibration's kinetic energy is 46% Sr and 13% O6."]}, "run_times": {"this_property": ["r²SCAN DFPT Γ-point phonons, permittivity and Born charges with their ground state (16 atoms, 32 k-points, 144-point k-mesh for the field's response in a reduced basis): 8.7 min on 16 vCPUs (AMD EPYC)."]}}